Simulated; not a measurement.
{"formula": "GaAlF6", "space_group": "R-3", "property": "point defect", "of": {"defect": "O on F's site"}, "method": {"name": "r²SCAN supercell at one k-point, searched from several starting structures in PBEsol, corrected for its size, and set against HSE06's band edges", "program": "VASP 6.6.1, with our DFT code for the band edges and the permittivity, and pydefect 0.10.1 for the correction", "known_error": "Twenty-four acceptors' levels were 0.26 eV from measured ones on average, and mostly too deep; formation energies were 0.5 eV off for Schottky and Frenkel pairs, nearly all in halides, and a like calculation of neutral oxygen vacancies was 0.8 eV off."}, "notes": ["Charges from +1 to −1 were calculated, in a supercell of 64 atoms whose images lie 9.8 Å apart. There, at one mean-value k-point, away from Γ, VASP relaxed eleven defect structures with PBEsol, and then, with r²SCAN, the best at each charge that the defect held. A relaxation stops, often at its first step in the second functional, once it is predicted to gain under 4 meV more in the first or 8 meV in the second, and that gain is counted. One that runs out of steps may have up to 50 meV left. The size correction (after Kumagai and Oba) uses a static permittivity of 5.2 to 5.7 by axis.", "Each charge's spin was chosen at a k-point that splits degenerate levels, and in PBEsol unless another came close there, so a higher one may be the true one. Only the nearest neighbours are listed, so longer bonds may be left out. HSE06 often makes so wide a gap too narrow, by a few tenths of an eV or, in the widest, by over 2 eV, so levels may lie further from one edge or both than is given, and one just inside the true gap may be missed. The edges' error also passes into the formation energies of charged states, and of those with a shallow or localised carrier.", "The remaining notes are on the crystal's structure and ground state.", "The gap of a halide in r²SCAN is typically 25 to 35% too narrow, by our tests."], "values": {"host_band_gap_eV": 8.92, "stable_charges": [1, 0, -1], "transition_levels": [{"charges": "+1/0", "above_valence_band_eV": 1.95, "below_conduction_band_eV": 6.97}, {"charges": "0/-1", "above_valence_band_eV": 4.99, "below_conduction_band_eV": 3.94}], "formation_energy_with_fermi_level_at_valence_band_top_eV": {"+1": 0.03, "0": 1.98, "-1": 6.97}, "formation_energy_with_fermi_level_in_mid_gap_eV": 1.98, "growth_for_these_energies": {"favours_the_defect": "most", "chemical_potentials_from_elements_at_0_K_eV": {"O": -1.1, "F": -2.68}, "in_equilibrium_with": ["O₂ gas at 1000 K and 1 bar", "solid GaF₃ from the Materials Project", "solid Ga₂O₃ from the Materials Project"]}, "unpaired_electrons": {"+1": 2, "0": 1, "-1": 0}, "capture_of_a_carrier": {"charge_before": -1, "captures": "hole", "zero_phonon_line_eV": 4.99, "relaxation_energy_eV": 1.73, "mean_phonon_energy_meV": 66, "huang_rhys_factor": 26.1, "classical_barrier_to_nonradiative_capture_eV": 1.53, "emission_peak_if_radiative_eV": 3.25, "emission_width_at_300_K_eV": 0.86}}, "structure": {"cell": {"a": 4.903, "c": 12.792}, "sites": [["Ga", "3a", 0, 0, 0], ["Al", "3b", 0, 0, 0.5], ["F", "18f", 0.0082, 0.3986, 0.2481]], "relaxed_in": "r²SCAN", "starting_structure": "a calculated one from the Alexandria database"}, "ground_state": {"method": "r²SCAN", "program": "our DFT code", "energy_above_hull_meV_per_atom": 4, "magnetic_order": "none"}, "notes_on_the_results": {"notes": ["Aligned by the mean electrostatic potential, HSE06's valence-band top lies 1.15 eV below r²SCAN's, and its conduction-band bottom 0.36 eV above r²SCAN's, whose gap is 7.41 eV with the supercell's settings. Unless it is said below, a deep level stays put while those edges move, so its depth changes by that edge's shift.", "At a charge of −1, it has 1 Al at 1.71 Å and 1 Ga at 1.77 Å, where F had 1 Al at 1.81 Å and 1 Ga at 1.89 Å. At a charge of 0, with one unpaired electron and 90% of the atoms' spin on one O, it has 1 Al at 1.86 Å and 1 Ga at 1.91 Å, where F had 1 Al at 1.81 Å and 1 Ga at 1.89 Å. At a charge of +1, with two unpaired electrons and 82% of the atoms' spin on one O, it has 1 Al at 1.99 Å, 1 Ga at 2.11 Å and 1 F at 2.36 Å, where F had 1 Al at 1.81 Å, 1 Ga at 1.89 Å and 1 F at 2.55 Å.", "These energies put the crystal 4 meV per atom above its competing phases of other formulas, which is within the functional's error, so it is taken as level with them, which narrows the chemical potentials' range or fixes them.", "At a charge of −1 the defect can capture a hole from the valence-band top, which frees 4.99 eV. The atoms then move, by 2.2 amu^½ Å in mass-weighted distance, and give 1.73 eV to phonons, so the emission peaks at 3.25 eV. Of that relaxation, 0.66 eV is the correction for the cell's size, mostly for the ions' polarisation beyond it. The motion and its forces are only those within the cell. By the forces that set off that motion, the phonons' mean energy is 66 meV, and so the Huang–Rhys factor is 26. That makes the band 0.80 eV wide at half its height in the cold, and 0.86 eV at 300 K. The two states' parabolas cross 1.5 eV up, which is the classical barrier to capture without light. Any error in HSE06's gap passes into these energies. Stiff modes rule the phonons' mean energy, so the Huang–Rhys factor is a lower bound. The hole is taken from its band's edge, though by this method it first traps itself in this crystal, by 1.74 eV, which would lower the zero-phonon line by as much. In our tests in GaN, this method's emission peaks were 0.15 to 0.9 eV too low.", "F₂ and O₂ are taken as no richer than at 1000 K and 1 bar, and all else is at 0 K. With the Fermi level less than 1.96 eV below the conduction-band bottom its energy is below zero, so it would form until it had pushed the Fermi level back."]}, "run_times": {"this_property": ["Our DFT code, r²SCAN single point (8 atoms, 100 k-points): 5 s on 4 vCPUs (AMD EPYC).", "Our DFT code, HSE06 single point with band energies (8 atoms, 4×4×4 k-mesh, bands at 1 k-point): 15 s on 16 vCPUs (AMD EPYC).", "Our DFT code, r²SCAN single point with band energies (8 atoms, 6×6×6 k-mesh, bands at 4 k-points): 6 s on 4 vCPUs (AMD EPYC).", "Our DFT code, r²SCAN DFPT Γ-point phonons, permittivity and Born charges with their ground state (8 atoms, 100 k-points, further k-points of its own for the field's response): 11 s on 16 vCPUs (AMD EPYC).", "pydefect, finite-size charge corrections, 11 runs: 2 s each on 4 vCPUs (Intel Xeon), summing to 22 s.", "Its runs, timed or not, include those on the perfect crystal, and any on an element, but not those behind its hull of competing phases."]}}